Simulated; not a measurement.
{"material": "amorphous SiO₂/largely crystalline HfO₂ with an oxide layer of 50% In and 50% Sc", "family": "dipole layers between amorphous silica and largely crystalline hafnia", "design": {"dopant": "In", "codopant": "Sc", "share": 50}, "added_cations_1e14_per_cm2": {"In": 3.63, "Sc": 3.63}, "method": "Learned potentials made this structure. NEP89 quenched the two films, and PET-MAD relaxed them, and then, with every mass set to 25 u, melted the middle of the stack at 5000 K, held it at 3200 K for 4.5 ps, cooled it to 1400 K in 9 ps and then to 100 K, and relaxed it. r²SCAN at 500 eV (PAW, Γ point, dipole correction) then relaxed it for up to 12 steps, towards 0.12 eV/Å. Atoms tagged 0 stayed where the potentials put them, and those tagged 2 moved as one body. The undoped stacks' and crystalline oxides' values were calculated beforehand in the DFT code, with the same PAW files. A threshold shift is the vacuum step of a blank, which is the same stack with a layer of HfO₂, less this stack's.", "check_against_measurements": "This method missed its check: for six elements, differences between mean shifts were 0.32 V off, where 0.25 was allowed and predicting no change gives 0.44. That supports a large change's direction, and not its size. The other quantities are unchecked. No measured shift was compared for In. Measured with Sc alone, in other stacks: −0.05 V for a whole film of its oxide, with fixed charge taken out (Adachi et al., ECS Transactions 11(4), 157, 2007).", "limits": "There is no silicon channel, gate metal or fixed charge, and the layer was put at the interface by hand. The potentials have no explicit long-range electrostatics. PET-MAD's energies favour large dipoles more than r²SCAN's do, so it probably exaggerates differences between layers. The slab's free faces can set its gap. The melt's height is fixed by an assumed volume for each oxide, which the added thickness mostly repeats.", "note": "This is one small glass. Its step scatters from glass to glass by 0.6 to 1.2 V, depending on the layer, so only the mean of many is a prediction. A state's shares are as the DFT code divides it among the atoms, and another division would give other shares.", "zero_of_the_shifts": "The blank only adds HfO₂ to HfO₂, which should shift nothing, yet its vacuum step lies 0.26 ± 0.05 V from that of the stack with no layer, for an unknown cause. So the zero of these shifts is unsure by about that much, and those from the blank were mostly more negative than the measured ones. This layer's mean shift is negative from the blank and positive from the stack with no layer, so the calculation doesn't show which way it moves a threshold.", "threshold_shift_of_all_cells_V": {"mean": -0.08, "standard_error": 0.066, "cells": 127, "mean_from_the_stack_with_no_layer": 0.192}, "r2SCAN": {"vacuum_step_hafnia_less_silica_eV": -1.229, "slab_gap_eV": 3.36, "highest_filled_state_shares": {"O": 0.94, "Si": 0.01, "Hf": 0.02, "In": 0.01, "Sc": 0.01}, "lowest_empty_state_shares": {"O": 0.54, "Si": 0.03, "Hf": 0.05, "In": 0.35, "Sc": 0.03}, "threshold_shift_V": -0.166, "largest_force_left_eV_per_angstrom": 0.1, "dopants": {"In": {"effective_coordination_number": 4.43, "oxygen_bond_angstrom": 2.135, "share_of_its_oxygens_on_Si": 0.33, "share_of_its_oxygens_on_Hf": 0.67}, "Sc": {"effective_coordination_number": 5.02, "oxygen_bond_angstrom": 2.071, "share_of_its_oxygens_on_Si": 0.11, "share_of_its_oxygens_on_Hf": 0.78}}, "Si_O_Si_bridges": 44, "oxygens_on_one_Si": 8, "O_O_bonds": 0}, "structure_from_the_learned_potentials": {"cell_angstrom": [10.5, 10.5, 29.0], "elements": "O O Si O Si O O O O O Si Si O O O O O O O Si O O Si O O O O O Si O O O O Si O Si O Si O O Si O O O Si O O O Si O Si Si Si Si Si O O O O O O O O O Si Si Si Si O Si O Si O O O Hf O O O O O O O Hf Hf O O O O O Hf Hf O O O O O O Hf Hf O O Hf O Hf O O Hf Hf O Hf Hf O O Hf O Hf O O Hf O O O O O O Hf O Hf O O Hf O O O Hf O Hf Hf O O Hf Hf O O O In Sc In O O Sc O O O In In O O Sc O Sc O O", "tags": "11101100100001111100010011001010101110101001101101000000001100000111111121221212111222211121221111211111122112211222122221212222112211121122211211111111111111111111", "positions_angstrom": [[2.249, 3.439, 11.834], [10.251, 4.684, 9.636], [2.141, 0.622, 9.607], [2.556, 7.418, 8.795], [1.3, 2.146, 12.044], [8.227, 1.449, 13.578], [2.048, 0.667, 7.968], [3.734, 3.728, 6.035], [1.739, 9.557, 9.892], [0.396, 8.59, 7.751], [4.088, 7.032, 8.445], [5.14, 9.681, 6.916], [4.251, 5.845, 7.358], [1.901, 1.374, 13.327], [4.538, 10.189, 11.432], [7.985, 3.846, 12.52], [0.144, 7.373, 9.988], [0.873, 5.676, 11.778], [7.866, 5.01, 7.646], [4.957, 4.532, 6.719], [5.914, 10.472, 8.118], [8.247, 0.014, 9.27], [1.022, 4.642, 8.609], [4.654, 8.32, 7.655], [6.206, 1.451, 10.25], [6.572, 8.989, 10.466], [7.579, 8.41, 7.946], [7.849, 2.363, 8.385], [8.792, 2.447, 12.44], [9.134, 9.117, 5.874], [10.376, 2.724, 12.641], [1.551, 3.405, 7.697], [7.172, 4.249, 10.015], [1.189, 8.236, 9.099], [6.175, 9.664, 13.395], [10.207, 5.977, 10.678], [4.962, 7.775, 12.222], [7.139, 3.821, 8.465], [3.527, 5.672, 11.842], [9.204, 5.132, 5.503], [2.229, 4.928, 11.267], [6.347, 9.361, 5.841], [3.873, 10.435, 6.243], [2.268, 4.925, 9.632], [5.682, 9.173, 11.863], [7.524, 7.031, 5.76], [6.166, 5.595, 11.94], [1.093, 1.411, 10.605], [2.306, 0.413, 6.385], [3.541, 1.387, 10.021], [7.704, 5.474, 6.097], [7.001, 9.549, 8.941], [0.225, 5.644, 5.89], [2.143, 3.384, 6.155], [7.676, 8.526, 6.321], [5.615, 3.677, 7.936], [6.231, 4.824, 5.691], [2.024, 1.841, 5.651], [4.901, 6.644, 9.79], [8.698, 1.898, 10.939], [0.423, 7.21, 5.434], [0.58, 5.734, 7.484], [1.295, 9.807, 5.719], [1.266, 4.502, 5.326], [0.193, 8.676, 6.159], [4.887, 6.397, 11.395], [7.526, 4.93, 11.423], [7.742, 1.469, 9.739], [8.712, 6.04, 11.264], [8.579, 7.832, 15.968], [5.025, 2.03, 12.46], [4.808, 1.25, 11.072], [9.193, 6.839, 21.84], [2.308, 2.363, 16.84], [7.444, 9.592, 23.613], [5.696, 8.303, 23.233], [3.934, 10.29, 20.089], [2.198, 4.319, 21.65], [7.541, 8.314, 19.757], [3.947, 1.909, 23.672], [0.688, 0.207, 15.866], [3.756, 2.876, 19.311], [2.594, 7.762, 18.74], [9.2, 3.06, 23.238], [0.445, 0.475, 22.139], [5.701, 4.311, 21.653], [0.449, 1.909, 23.666], [5.715, 2.81, 17.701], [0.271, 8.282, 19.618], [7.601, 5.566, 19.967], [9.194, 8.304, 23.232], [9.186, 9.536, 19.427], [3.941, 9.593, 23.607], [7.445, 7.152, 23.66], [7.456, 4.239, 15.441], [2.305, 0.063, 17.901], [4.756, 2.508, 15.393], [8.908, 9.128, 15.125], [7.445, 5.72, 22.133], [7.389, 1.566, 18.074], [0.444, 0.29, 19.866], [0.489, 2.962, 19.058], [5.762, 9.538, 19.564], [8.604, 3.195, 17.722], [2.12, 9.469, 19.587], [3.942, 7.154, 23.659], [3.945, 4.349, 23.605], [5.551, 3.9, 19.524], [0.645, 1.349, 17.69], [0.441, 9.595, 23.604], [3.944, 5.722, 22.133], [0.557, 6.804, 18.31], [9.387, 5.508, 17.948], [7.449, 1.907, 23.674], [3.946, 0.475, 22.145], [0.447, 4.35, 23.601], [2.144, 4.081, 19.506], [5.699, 9.562, 21.655], [2.196, 6.842, 21.835], [5.7, 3.058, 23.24], [2.198, 1.59, 21.851], [7.492, 0.3, 19.909], [5.695, 6.836, 21.843], [0.448, 5.433, 20.019], [2.193, 9.565, 21.649], [9.198, 4.314, 21.65], [2.198, 3.061, 23.236], [5.698, 1.586, 21.858], [4.162, 1.467, 17.066], [7.33, 2.935, 19.787], [9.196, 1.59, 21.854], [7.447, 0.472, 22.146], [4.183, 10.365, 15.79], [9.144, 6.413, 15.507], [5.408, 7.845, 18.518], [2.194, 8.306, 23.229], [3.956, 5.393, 19.96], [7.256, 6.88, 18.409], [0.444, 5.724, 22.128], [7.45, 4.348, 23.608], [9.189, 9.565, 21.653], [9.11, 4.116, 19.474], [9.268, 4.423, 16.1], [0.446, 7.154, 23.655], [5.9, 5.309, 18.056], [7.248, 1.053, 16.031], [2.191, 9.33, 15.941], [9.09, 0.569, 15.362], [1.448, 2.593, 14.917], [6.904, 7.687, 16.218], [5.639, 0.332, 18.089], [2.238, 6.004, 15.67], [3.402, 7.828, 15.149], [10.114, 2.404, 15.965], [2.037, 5.344, 17.918], [6.078, 1.376, 14.148], [5.313, 8.656, 15.142], [8.982, 8.026, 17.642], [9.212, 0.421, 17.855], [5.653, 4.207, 16.158], [1.134, 7.492, 16.508], [3.996, 6.388, 18.16], [4.063, 5.48, 16.247], [0.875, 4.605, 15.193]]}, "structure_after_r2SCAN": {"cell_angstrom": [10.5, 10.5, 29.0], "elements": "O O Si O Si O O O O O Si Si O O O O O O O Si O O Si O O O O O Si O O O O Si O Si O Si O O Si O O O Si O O O Si O Si Si Si Si Si O O O O O O O O O Si Si Si Si O Si O Si O O O Hf O O O O O O O Hf Hf O O O O O Hf Hf O O O O O O Hf Hf O O Hf O Hf O O Hf Hf O Hf Hf O O Hf O Hf O O Hf O O O O O O Hf O Hf O O Hf O O O Hf O Hf Hf O O Hf Hf O O O In Sc In O O Sc O O O In In O O Sc O Sc O O", "tags": "11101100100001111100010011001010101110101001101101000000001100000111111121221212111222211121221111211111122112211222122221212222112211121122211211111111111111111111", "positions_angstrom": [[2.257, 3.432, 11.798], [10.252, 4.684, 9.636], [2.155, 0.608, 9.577], [2.556, 7.418, 8.795], [1.336, 2.107, 11.941], [8.197, 1.366, 13.329], [2.048, 0.667, 7.968], [3.734, 3.728, 6.035], [1.747, 9.554, 9.893], [0.396, 8.59, 7.751], [4.088, 7.032, 8.445], [5.14, 9.681, 6.916], [4.251, 5.845, 7.358], [1.968, 1.257, 13.14], [4.525, 10.16, 11.332], [8.101, 3.857, 12.441], [0.151, 7.377, 9.991], [0.859, 5.666, 11.772], [7.866, 5.01, 7.646], [4.957, 4.532, 6.719], [5.914, 10.472, 8.118], [8.272, -0.015, 9.258], [1.022, 4.642, 8.609], [4.654, 8.32, 7.655], [6.265, 1.38, 10.248], [6.576, 8.942, 10.421], [7.579, 8.41, 7.946], [7.849, 2.363, 8.385], [8.842, 2.426, 12.317], [9.134, 9.117, 5.874], [10.422, 2.644, 12.588], [1.551, 3.405, 7.697], [7.151, 4.26, 10.005], [1.189, 8.236, 9.099], [6.18, 9.667, 13.266], [10.196, 5.985, 10.669], [4.975, 7.757, 12.196], [7.139, 3.821, 8.465], [3.508, 5.672, 11.853], [9.204, 5.132, 5.503], [2.218, 4.924, 11.255], [6.347, 9.361, 5.841], [3.873, 10.435, 6.243], [2.267, 4.94, 9.624], [5.675, 9.156, 11.783], [7.524, 7.031, 5.76], [6.158, 5.555, 11.94], [1.092, 1.447, 10.484], [2.306, 0.413, 6.385], [3.559, 1.382, 9.945], [7.704, 5.474, 6.097], [7.001, 9.549, 8.941], [0.225, 5.644, 5.89], [2.143, 3.384, 6.155], [7.676, 8.526, 6.321], [5.615, 3.677, 7.936], [6.231, 4.824, 5.691], [2.024, 1.841, 5.651], [4.893, 6.624, 9.79], [8.803, 1.968, 10.792], [0.423, 7.21, 5.434], [0.58, 5.734, 7.484], [1.295, 9.807, 5.719], [1.266, 4.502, 5.326], [0.193, 8.676, 6.159], [4.882, 6.366, 11.392], [7.539, 4.942, 11.4], [7.782, 1.446, 9.702], [8.69, 6.082, 11.219], [8.463, 7.626, 15.532], [4.993, 2.066, 12.331], [4.814, 1.227, 10.987], [9.066, 6.558, 21.394], [2.157, 2.25, 16.678], [7.316, 9.31, 23.168], [5.569, 8.022, 22.788], [3.809, 10.029, 19.644], [2.071, 4.038, 21.204], [7.415, 8.047, 19.319], [3.82, 1.628, 23.227], [0.59, 0.064, 15.493], [3.673, 2.625, 18.896], [2.474, 7.525, 18.306], [9.073, 2.779, 22.792], [0.318, 0.194, 21.694], [5.574, 4.029, 21.208], [0.322, 1.628, 23.221], [5.628, 2.607, 17.326], [0.151, 8.04, 19.176], [7.423, 5.305, 19.521], [9.067, 8.022, 22.786], [9.053, 9.266, 18.982], [3.814, 9.312, 23.162], [7.318, 6.87, 23.215], [7.29, 3.956, 15.069], [2.162, -0.15, 17.514], [4.522, 2.329, 15.129], [8.842, 8.924, 14.717], [7.318, 5.439, 21.688], [7.274, 1.348, 17.715], [0.305, 0.038, 19.434], [0.33, 2.728, 18.728], [5.639, 9.288, 19.129], [8.461, 2.993, 17.336], [1.992, 9.214, 19.154], [3.815, 6.872, 23.214], [3.818, 4.067, 23.16], [5.472, 3.698, 19.1], [0.496, 1.125, 17.381], [0.314, 9.313, 23.159], [3.817, 5.441, 21.688], [0.439, 6.571, 17.862], [9.241, 5.304, 17.526], [7.322, 1.626, 23.229], [3.819, 0.194, 21.7], [0.32, 4.069, 23.156], [2.035, 3.828, 19.028], [5.572, 9.28, 21.21], [2.069, 6.56, 21.39], [5.573, 2.776, 22.795], [2.071, 1.308, 21.406], [7.379, 0.028, 19.491], [5.568, 6.554, 21.398], [0.339, 5.196, 19.572], [2.066, 9.284, 21.204], [9.07, 4.033, 21.205], [2.071, 2.78, 22.79], [5.571, 1.305, 21.413], [4.011, 1.294, 16.813], [7.224, 2.686, 19.418], [9.069, 1.308, 21.408], [7.32, 0.191, 21.701], [4.04, 10.184, 15.525], [8.977, 6.186, 15.07], [5.288, 7.632, 18.043], [2.067, 8.024, 22.784], [3.825, 5.142, 19.512], [7.141, 6.647, 17.951], [0.317, 5.443, 21.682], [7.323, 4.066, 23.163], [9.062, 9.283, 21.208], [8.996, 3.892, 19.055], [9.114, 4.207, 15.694], [0.319, 6.873, 23.21], [5.762, 5.106, 17.604], [7.161, 0.861, 15.699], [2.067, 9.17, 15.514], [9.019, 0.361, 15.026], [1.405, 2.456, 14.721], [6.792, 7.497, 15.795], [5.532, 0.134, 17.716], [2.107, 5.87, 15.21], [3.283, 7.685, 14.741], [10.019, 2.225, 15.654], [1.924, 5.129, 17.469], [6.03, 1.316, 13.958], [5.182, 8.527, 14.853], [8.862, 7.809, 17.207], [9.082, 0.185, 17.439], [5.48, 4.026, 15.775], [0.987, 7.319, 16.075], [3.866, 6.173, 17.715], [3.926, 5.333, 15.796], [0.746, 4.448, 14.859]]}, "run_times": ["melt and quench of 2 cells with the learned potential PET-MAD, 64 runs (164 atoms): 2,557 to 7,213 s each on 4 vCPUs (AMD EPYC, Intel Xeon).", "r²SCAN relaxation, 128 runs (164 atoms): 101 to 719 s each on 16 vCPUs (AMD EPYC, Intel Xeon).", "HSE06 single point, 4 runs (164 atoms): 594 to 761 s each on 16 vCPUs (AMD EPYC, Intel Xeon)."]}